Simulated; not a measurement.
{"formula": "SrY2O4", "space_group": "Cmcm", "property": "point defect", "of": {"defect": "Gd on Y's site"}, "method": {"name": "r²SCAN supercell at one k-point, searched from several starting structures in PBEsol, relaxed in VASP, given its energies by single points in our DFT code, corrected for its size, and set against HSE06's band edges, with the 4f electrons of Gd held in the core, as many as Gd³⁺ has, but only in VASP", "program": "VASP 6.6.1 for the supercells' structures, with our DFT code for their energies, our DFT code for the band edges and the permittivity, and pydefect 0.10.1 for the correction", "known_error": "This sort of defect wasn't checked systematically, but donors' levels deeper than 0.1 eV were 0.4 eV from measured ones on average, and anion vacancies' 0.6 eV; any level at which the 4f shell of Gd gains or loses an electron is missing, and so is any charge that needs one; formation energies were 0.5 eV off for Schottky and Frenkel pairs, nearly all in halides, and a like calculation of neutral oxygen vacancies was 0.8 eV off. All those tests but the oxygen vacancies' had VASP's energies for the supercells, and not our DFT code's. The cells weren't relaxed again in our DFT code, which would usually change the energies only slightly."}, "notes": ["Charges from +2 to −2 were calculated, in a supercell of 70 atoms whose images lie 10.1 Å apart. There, at one mean-value k-point, away from Γ, VASP relaxed 17 defect structures with PBEsol, and then, with r²SCAN, the best at each charge that the defect held. A relaxation stops, often at its first step in the second functional, once it is predicted to gain under 4 meV more in the first or 8 meV in the second, and that gain is counted. One that runs out of steps may have up to 50 meV left. The size correction (after Kumagai and Oba) uses a static permittivity of 16.2 to 19.2 by axis.", "O₂ is taken as no richer than at 1000 K and 1 bar, and all else is at 0 K.", "An electron that might trap itself beside it wasn't sought. Only the nearest neighbours are listed, so longer bonds may be left out. HSE06 often makes so wide a gap too narrow, by a few tenths of an eV or, in the widest, by over 2 eV, so levels may lie further from one edge or both than is given, and one just inside the true gap may be missed. The edges' error also passes into the formation energies of charged states, and of those with a shallow or localised carrier.", "The remaining notes are on the crystal's structure and ground state.", "The gap in r²SCAN is typically 20 to 30% too narrow, by our tests."], "caution": "Some of these results are doubtful; see the notes after them.", "structure": {"cell": {"a": 3.363, "b": 11.15, "c": 11.096}, "sites": [["Sr", "4c", 0, 0.1128, 0.25], ["Y", "8f", 0, 0.3669, 0.0727], ["O", "4a", 0, 0, 0], ["O", "4c", 0, 0.4545, 0.25], ["O", "8f", 0, 0.2645, 0.6087]], "relaxed_in": "r²SCAN", "starting_structure": "a calculated one from the Alexandria database"}, "values": {"host_band_gap_eV": 4.7, "stable_charges": [0], "transition_levels": [], "formation_energy_with_fermi_level_at_valence_band_top_eV": {"0": 0.04}, "formation_energy_with_fermi_level_in_mid_gap_eV": 0.04, "growth_for_these_energies": {"favours_the_defect": "most", "chemical_potentials_from_elements_at_0_K_eV": {"Gd": -0.38, "Y": -0.75}, "in_equilibrium_with": ["the phases into which the crystal would decompose, in its place", "solid SrO from the Materials Project", "solid Y₂O₃ from the Materials Project", "solid SrGd₂O₄ from the Materials Project"]}}, "ground_state": {"method": "r²SCAN", "program": "our DFT code", "energy_above_hull_meV_per_atom": 32, "magnetic_order": "none"}, "notes_on_the_results": {"notes": ["Aligned by the mean electrostatic potential, HSE06's valence-band top lies 0.76 eV below r²SCAN's, and its conduction-band bottom 0.26 eV above r²SCAN's, whose gap is 3.68 eV with the supercell's settings. Unless it is said below, a deep level stays put while those edges move, so its depth changes by that edge's shift.", "The formation energies and levels are from single points in our DFT code with r²SCAN, at the same k-point, on the structures that VASP relaxed: the perfect cell's and the defect's at charges of +2 and 0. The elements' energies are our DFT code's too, as the chemical potentials are. The structures, the spins, the orbitals that decide which states count, the trapped hole's binding and the relaxation that follows a capture are VASP's. So are r²SCAN's own gap and band edges above, and the energy by which the perfect crystal traps a carrier, which therefore compares only roughly with the energies here. In our DFT code, Gd's seven 4f electrons are in the valence, with their spins parallel to any others.", "At a charge of 0, it has 6 O at 2.22 to 2.40 Å, where Y had 6 O at 2.20 to 2.38 Å. At a charge of +1 the defect has the localised hole. 77% of its orbital is on one O. The O's bond to Y, of 2.19 Å, lengthens by 0.14 Å, its bond to Gd, of 2.22 Å, lengthens by 0.14 Å, and its 2 bonds to Sr, of 2.44 Å, lengthen by 0.11 Å.", "At a charge of +2 it or the atoms near it can rearrange, but the best such structure that was found misses being stable by 0.50 eV where it comes nearest: it has 6 O at 2.17 to 2.39 Å, where Y had 6 O at 2.20 to 2.38 Å, and lies 0.4 Å off the site, and one O atom has moved 1.2 Å off its site, and two O have formed a bond of 1.52 Å.", "These energies put the crystal 22 meV per atom above its competing phases of other formulas, which is within the functional's error, so it is taken as level with them, which narrows the chemical potentials' range or fixes them.", "The following capture's numbers are only for information, and aren't settled, since the energy of one of its two charges isn't. At a charge of +1 the defect can capture an electron from the conduction-band bottom, which frees 4.10 eV. The atoms then move, by 3.0 amu^½ Å in mass-weighted distance, and give 1.09 eV to phonons, so the emission peaks at 3.01 eV. Of that relaxation, 0.38 eV is the correction for the cell's size, mostly for the ions' polarisation beyond it. The motion and its forces are only those within the cell. By the forces that set off that motion, the phonons' mean energy is 41 meV, and so the Huang–Rhys factor is 26. That makes the band 0.50 eV wide at half its height in the cold, and 0.61 eV at 300 K. The two states' parabolas cross 2.1 eV up, which is the classical barrier to capture without light. Any error in HSE06's gap passes into these energies.", "In VASP the 4f electrons of Gd are held in the core, so any band edge, level or trapping that they would bring is left out.", "A hole traps itself beside it by 0.60 eV, and in the perfect crystal by 0.62 eV, both by VASP, so the defect hardly binds it, and the energy and levels at a charge of +1 aren't counted.", "These numbers aren't settled, and are only for information. With the Fermi level at the valence-band top, the formation energy came out at −0.06 eV at a charge of +2 and −0.55 eV at +1. A localised carrier's energy is from an orbital of the distorted cell without it, and moves with its band edge from r²SCAN to HSE06. Counted from the valence-band top, the runs put the level (+1/0) at 0.60 eV.", "The remaining notes are on the crystal's structure and ground state.", "The crystal lies 32 meV per atom above another structure of this formula, a measured one (COD 2002282) in space group Pnma."]}, "run_times": {"this_property": ["Our DFT code, r²SCAN single point (14 atoms, 48 k-points): 9 s on 4 vCPUs (AMD EPYC).", "Our DFT code, HSE06 single point with band energies (14 atoms, 24 k-points, bands at 1 k-point): 30 s on 16 vCPUs (AMD EPYC).", "Our DFT code, r²SCAN single point with band energies (14 atoms, 96 k-points, bands at 4 k-points): 13 s on 4 vCPUs (AMD EPYC).", "Our DFT code, r²SCAN DFPT Γ-point phonons, permittivity and Born charges with their ground state (14 atoms, 48 k-points, further k-points of its own for the field's response): 28 s on 16 vCPUs (AMD EPYC).", "pydefect, finite-size charge corrections, 21 runs: 2 to 5 s each on 4 vCPUs (AMD EPYC), summing to 62 s.", "Our DFT code, r²SCAN single point, 3 runs (70 atoms, 1 k-point): from 13 s to 2.0 min (spin-polarised) on 4 vCPUs, summing to 4.0 min.", "Its runs, timed or not, include those on the perfect crystal, and any on an element, but not those behind its hull of competing phases."]}}